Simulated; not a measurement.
{"formula": "MgCd4Te5", "space_group": "R3m", "property": "Seebeck coefficient against doping and temperature", "of": {"carriers": "electrons"}, "method": {"name": "Boltzmann equation at a constant relaxation time, on r²SCAN's bands with spin–orbit coupling and without rVV10", "program": "The DFT code and BoltzTraP2 26.3.1", "known_error": "In our only tests with gaps over 1 eV in r²SCAN, on three oxides and TiCoSb, whose gaps reach 2.2 eV, it fell short of all 14 measured coefficients, typically by a third. Our checks add no k-points between the lines that a note describes, so a value can occasionally be off by several times what they show, above all where many bands cross near an edge, as in a supercell."}, "notes": ["Each mass is that of one parabolic band with as many electrons and the same conductivity or Seebeck coefficient.", "The values without an axis are for grains of all orientations side by side.", "While one sign of carrier conducts, the coefficient depends on how the relaxation time changes with energy, and not on its length. The second set of values has scattering in proportion to the density of states, which in doped crystals missed measurements by more, nearly always falling short, and sometimes had the wrong sign.", "The highest power factor is sought among the dopings of 10¹⁷ to 10²¹ per cm³ that give the coefficient the carriers' own sign, and leave the Fermi level within 0.5 eV of the gap.", "Doping only moves the Fermi level in the static crystal's bands, which is crude at 10²¹ per cm³. Phonon drag and polarons are left out, and whether the crystal can be so doped or so heated isn't calculated.", "The remaining notes are on the crystal's structure and ground state.", "The gap in r²SCAN+rVV10 is typically 20 to 30% too narrow, by our tests.", "With spin–orbit coupling a gap in r²SCAN+rVV10 is usually too narrow, so it needn't be nearer the real one than the gap without."], "caution": "Some of these results are doubtful; see the notes after them.", "values": {"net_doping_per_cm3": [1e+18, 1e+19, 1e+20, 1e+21], "seebeck_coefficient_microvolt_per_K": {"300 K": [-218, -74, -17, null], "600 K": [-308, -135, -37, null], "900 K": [-365, -182, -59, null]}, "seebeck_coefficient_with_scattering_by_density_of_states_microvolt_per_K": {"300 K": [-170, -39, 0, null], "600 K": [-251, -83, -1, null], "900 K": [-301, -120, -6, null]}, "seebeck_coefficient_by_axis_microvolt_per_K": {"a": {"300 K": [-218, -75, -22, null], "600 K": [-309, -136, -44, null], "900 K": [-368, -185, -66, null]}, "c": {"300 K": [-218, -74, -3, null], "600 K": [-307, -133, -16, null], "900 K": [-360, -175, -35, null]}}, "conductivity_over_relaxation_time_1e18_per_ohm_m_s": {"300 K": [0.23, 2.0, 12, null], "600 K": [0.21, 1.9, 12, null], "900 K": [0.19, 1.8, 11, null]}, "conductivity_over_relaxation_time_by_axis_1e18_per_ohm_m_s": {"a": {"300 K": [0.24, 2.1, 14, null], "600 K": [0.22, 2.0, 13, null], "900 K": [0.2, 1.9, 13, null]}, "c": {"300 K": [0.21, 1.9, 9.0, null], "600 K": [0.19, 1.7, 8.5, null], "900 K": [0.17, 1.6, 8.1, null]}}, "undoped_seebeck_coefficient_microvolt_per_K": {"600 K": -710, "900 K": -487}, "undoped_seebeck_coefficient_with_scattering_by_density_of_states_microvolt_per_K": {"600 K": -992, "900 K": -665}, "undoped_seebeck_coefficient_by_axis_microvolt_per_K": {"a": {"600 K": -639, "900 K": -446}, "c": {"600 K": -896, "900 K": -594}}, "undoped_conductivity_over_relaxation_time_1e18_per_ohm_m_s": {"600 K": 3.2e-05, "900 K": 0.0027}, "undoped_conductivity_over_relaxation_time_by_axis_1e18_per_ohm_m_s": {"a": {"600 K": 3.5e-05, "900 K": 0.0029}, "c": {"600 K": 2.7e-05, "900 K": 0.0022}}, "undoped_carriers_of_each_sign_per_cm3": {"600 K": 130000000000000.0, "900 K": 1.2e+16}, "fermi_level_above_the_conduction_band_bottom_eV": {"300 K": [0.01, 0.13, 0.48, null], "600 K": [-0.05, 0.11, 0.48, null], "900 K": [-0.13, 0.08, 0.46, null]}, "conductivity_mass_in_electron_masses": {"300 K": [0.12, 0.14, 0.23, null], "600 K": [0.13, 0.15, 0.24, null], "900 K": [0.15, 0.16, 0.25, null]}, "seebeck_mass_in_electron_masses": {"300 K": [0.11, 0.12, 0.13, null], "600 K": [0.12, 0.12, 0.13, null], "900 K": [0.12, 0.13, 0.14, null]}, "highest_power_factor_over_relaxation_time_1e10_W_per_m_K2_s": {"300 K": 1.3, "600 K": 3.5, "900 K": 6.1}, "doping_at_that_power_factor_per_cm3": {"300 K": 3e+18, "600 K": 1e+19, "900 K": 2e+19}, "seebeck_coefficient_at_that_power_factor_microvolt_per_K": {"300 K": -136, "600 K": -138, "900 K": -145}, "gap_of_these_bands_eV": 1.18}, "structure": {"cell": {"a": 4.601, "c": 56.287}, "sites": [["Mg", "3a", 0, 0, 0], ["Cd", "3a", 0, 0, 0.1998], ["Cd", "3a", 0, 0, 0.3991], ["Cd", "3a", 0, 0, 0.6001], ["Cd", "3a", 0, 0, 0.7995], ["Te", "3a", 0, 0, 0.1496], ["Te", "3a", 0, 0, 0.3488], ["Te", "3a", 0, 0, 0.5499], ["Te", "3a", 0, 0, 0.7493], ["Te", "3a", 0, 0, 0.9504]], "relaxed_in": "r²SCAN+rVV10", "starting_structure": "a calculated one from the Alexandria database"}, "ground_state": {"method": "r²SCAN+rVV10", "program": "dft", "energy_above_hull_meV_per_atom": 1, "magnetic_order": "none"}, "notes_on_the_results": {"notes": ["The bands have a gap of 1.18 eV, against a gap of 1.44 eV without spin–orbit coupling.", "The sums count the calculated bands' states within 1.2 eV of the band edges, with BoltzTraP2's limit on the Fermi function's argument (fd._FD_XMAX) set to 60. For the second set, our script finds the mean squared velocity at each energy in bins of 0.005 meV, on up to eight randomly shifted k-meshes.", "BoltzTraP2 interpolated the bands from 186 k-points that symmetry leaves distinct, and misses further points near the edges by about 1 meV. The crystal's lattice planes lie up to 18.8 Å apart, so each k-point near a band edge was put on a line of 16 across the zone, at right angles to those planes. As a check, the sums were repeated with lines of half as many, and with a Fourier series that is smoother from one line to the next, each time with other random shifts. That changes the given tables of Seebeck coefficients and conductivities by 2% or less, with a coefficient's size taken as at least 86 μV/K and at most 500.", "The undoped values hang on the gap, and the coefficient above all on the assumption that electrons and holes have the same relaxation time. At 600 and 900 K they hold only for a perfect crystal, since a real one's defects can outnumber so few carriers. At 300 K so few carriers cross the gap that they aren't given.", "A null Seebeck coefficient at one doping is where the Fermi level would lie over 0.5 eV beyond the gap, which wasn't calculated."]}, "run_times": {"this_property": ["r²SCAN single point, 2 runs (10 atoms): 10 s (25 k-points) and 19 s (128 k-points) on 4 vCPUs (AMD EPYC).", "r²SCAN single point with band energies, 2 runs (10 atoms, 25 k-points): 15 s (bands at 7 k-points) and 26 s (bands at 35 k-points) on 4 vCPUs (AMD EPYC).", "r²SCAN+SOC single point with band energies, 5 runs (10 atoms, 25 k-points): from 15 s (bands at 10 k-points) to 4.7 min (bands at 141 k-points) on 16 vCPUs, summing to 6.2 min.", "BoltzTraP2, band interpolation and Boltzmann transport, 3 runs (10 atoms, 28 bands): from 30 s (110 irreducible k-points) to 37 s (186 irreducible k-points) on 4 vCPUs (AMD EPYC), summing to 99 s.", "Together these used 1.8 vCPU-hours."]}}